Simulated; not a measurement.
{"formula": "Fr3VOF5", "space_group": "I4mm", "property": "refractive index and optical absorption", "method": {"name": "r²SCAN+U by independent particles, moved to HSE06's gap, without excitons, local fields, phonons or spin–orbit coupling", "program": "dft", "known_error": "We have no test on magnets, and in our tests on 54 other crystals with direct gaps over 1.2 eV, it missed the refractive index measured below the gap by 3% on average."}, "notes": ["In a magnet one shift for all transitions is crude, and those within an ion's own shell, which colour many such crystals, are missing.", "The onsets share the error of HSE06's gap. In our tests on seven magnetic oxides of Ti or V, HSE06's gap was 0.9 to 2.2 eV wider than the measured one.", "Coordinates of k are in the reciprocal axes of the conventional cell.", "The remaining notes are on the crystal's structure and ground state.", "Nearly all the compounds of Fr from which the hull is built are copies of like elements' compounds, so a missing competing phase is likelier than usual.", "In our tests on five chlorides and bromides, the gap in r²SCAN with a U was up to 1.5 eV too narrow. We have tested no fluoride, whose gap may be several eV too narrow.", "r²SCAN+U can choose the wrong magnetic order, or give one to a crystal that really has none.", "A U can give moments to a compound with one d electron that really has none, as it does the metal SrVO₃, and VO₂, whose ions really pair."], "caution": "The crystal's structure or ground state is in some doubt; see the notes after the results.", "structure": {"cell": {"a": 6.798, "c": 9.547}, "sites": [["Fr", "2a", 0, 0, 0], ["Fr", "4b", 0, 0.5, 0.2475], ["V", "2a", 0, 0, 0.4897], ["O", "2a", 0, 0, 0.3173], ["F", "2a", 0, 0, 0.7019], ["F", "8c", 0.2008, 0.2008, 0.513]], "relaxed_in": "r²SCAN+U (U = 1 eV on V)", "starting_structure": "a guess, made by putting other elements into another crystal's structure, with its cell estimated from like compounds, by learned potentials and a fit to DFT's volumes"}, "values": {"refractive_index_at_long_wavelengths": 1.61, "electronic_permittivity": 2.6, "refractive_index_at_589_nm": 1.63, "refractive_index_at_589_nm_by_polarisation": {"across c": 1.59, "along c": 1.7}, "birefringence_at_long_wavelengths": 0.104, "birefringence_at_589_nm": 0.113, "abbe_number": 60, "onset_of_direct_absorption_at_1_per_μm_eV": 6.47, "onset_above_band_gap_eV": 2.36, "onset_of_direct_absorption_at_10_per_μm_eV": 6.55, "direct_absorption_at_589_nm_per_μm": 0, "efficiency_of_an_ideal_solar_cell_0.5_μm_thick_by_direct_absorption_percent": 0.0}, "ground_state": {"method": "r²SCAN+U", "program": "dft", "energy_above_hull_meV_per_atom": 0, "magnetic_order": "ferromagnetic", "kind_of_order_is_decided_in_this_method": false}, "notes_on_the_results": {"notes": ["Every transition is moved up by 1.81 eV, which makes the least direct gap 4.11 eV, as in HSE06. That is also its band gap.", "The transition across r²SCAN+U's least direct gap, at the zone-boundary point k = (0.5, 0.5, 0), is forbidden or nearly so: its Kane energy 2|p|²/m is under 0.01 eV. No transition at that point up to 3.0 eV higher has a mean Kane energy of 1 eV.", "Direct absorption that is under 1 per μm, but can still matter in a thick piece, begins at the least direct gap of 4.11 eV.", "Some polarisation reaches 1 per μm at 6.46 eV, and at 6.56 eV all of them do, a spread of 0.11 eV. By axis, it is first reached at 6.56 eV across c and 6.46 eV along c.", "Up to 11 eV, the mean ε₂, smoothed by 0.1 eV, has 6 peaks, of which the lowest in energy and the most prominent are 1.8 at 6.7 eV, 1.3 at 7.5 eV, 1.3 at 8.0 eV and 2.3 at 10.5 eV.", "The remaining notes are on the crystal's structure and ground state.", "The magnetic order is undecided, since the lowest states are too close to rank with confidence.", "The gap depends on the order: in r²SCAN+U and on the same k-points, another state, with opposed spins and no net moment, has a gap that is 0.07 eV wider."]}, "run_times": {"this_property": ["HSE06 single point with band energies (10 atoms, 3×3×3 k-mesh, bands at 4 k-points, spin-polarised): 27 s on 16 vCPUs (Intel Xeon).", "r²SCAN+U single point with independent-particle optics, 2 runs (10 atoms, 6×6×6 k-mesh, spin-polarised): 2.9 min (1 k-point for the optics, 23 empty bands) and 19 min (47 empty bands, k·p interpolation between the k-points) on 4 vCPUs (Intel Xeon).", "Together these used 95 vCPU-minutes."]}}